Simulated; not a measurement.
{"material": "amorphous Si₂N₂O", "defect": "interstitial Ca", "method": "These results are calculated by density functional theory, in the hybrid HSE06 unless a key names another functional. The film is modelled by 6 periodic cells, with no surface, which were chosen from 32 for a low energy, a wide gap and few dangling bonds. First the learned potential PET-MAD-S 1.6 quenched 1 from the melt at about 60 K/ps, with springs to keep hot anions from pairing; learned NEP potentials quenched 5 from the melt at about 4 K/ps and a chosen density, with springs against gas molecules, and the learned PET-MAD-S 1.6 annealed those. r²SCAN then aged each by keeping whichever of over 100 local disturbances lowered it, and r²SCAN+rVV10 relaxed it to zero stress. Plain r²SCAN then relaxed its atoms once more. Each site is a random hollow of a cell. The film only relaxes about the defect, and isn't melted or annealed with it, so an impurity that was there during growth may be bonded otherwise. The search can move the defect by a bond or more, and to another place at each charge. Our plane-wave PAW DFT code relaxed each charge at fixed volume and spin, first in r²SCAN (500 eV) from distorted starts and from the neighbouring charges' structures, and then in HSE06 (450 eV) from the best of those, at the k-point (¼, ¼, ¼), with Γ too for the band edges. Spin–orbit coupling and zero-point motion are left out. Charged cells have Kumagai and Oba's correction, and vertical levels that of Gake et al., both in our own code, with the film's dielectric constants from perturbation theory in r²SCAN, at Γ in one to three of its cells. A carrier that is trapped away from the defect gets a point charge of its own, even in a neutral cell. Where such a neutral has one pair and no spin, the defect's point charge is shifted by the dipole of the ions' moves. With a distant carrier the correction is rough, and can be off by more than the error stated below.", "known_error": "In our tests, mostly on vacancies, H and main-group guests in oxides and nitrides, a site's thermodynamic level in HSE06 moved by 0.05 eV in VASP at the same structures (root mean square), by 0.2 in a cell four times as large, and by 0.2 with 60% more starts, which moved a mean of six sites by 0.1. Most hardly moved, and a few by 1 eV or more. Those starts moved HSE06's vertical levels by 0.4 eV, and formation energies in both HSE06 and r²SCAN by 0.2, apart from two sites in Si₃N₄. Where we compared them, HSE06's gaps of such cells lay from about 1.5 eV under measured ones (SiO₂ and AlN) to about 1 over (Nb₂O₅), so whether a level near an edge is in a real film's gap isn't settled.", "check_against_measurements": "We found no measured level of an identified defect in an amorphous nitride. In HSE06, eleven vertical levels in amorphous oxides were 0.9 eV from measured absorption, photoemission and detrapping energies (root mean square), which misses our bar of 0.6, though an absorption also has the attraction that these leave out. The error in a change was 1.2 eV, against 2.1 for predicting none. HSE06's thermodynamic levels in two silicate glasses failed against redox potentials in melts: under 80% of pairs were in order, and changes were worse than predicting none. A melt compensates each charge and these cells don't, and the errors follow the defect's charge, by about 1 eV for each unit.", "definitions": "A level is the Fermi level at which two relaxed charges are equal in energy, whatever barrier lies between them. A vertical level keeps the atoms of its first charge, and has no attraction between electron and hole. Each method's edges are its own highest filled and lowest empty levels of the same cell with nothing added. They can be tail states, and they and the film's own traps can lie on the miscoordinated atoms that a fast quench leaves. U is the level at which a charge gains an electron less that at which it loses one. It is given only at sites where every carrier is on or beside the defect, and the spin on the Ca changes in both steps with no bond between anions made or broken, so its mean needn't be the difference of the mean levels. A carrier counts as spread if under about half of it lies in a sphere of 15 atoms' volume. So small a cell can't hold a shallow, hydrogen-like state. A state with no unpaired electron is spin-restricted. Each method has its own state of each charge, which is the lowest that it found before any correction, except that one with a spread carrier has to be 0.7 eV lower to count, and one with a carrier trapped elsewhere 0.5 eV. Charges that weren't tried can be lower, as the film itself can trap further carriers. A bond is any contact within 0.45 Å of the covalent radii's sum that no third atom bridges at over 80°. But two cations, or two anions, that have two N or O neighbours in common count as bonded only if they share a filled orbital near the gap. Formation energies have the Fermi level at the method's own valence edge, and exchange atoms with fcc Ca. They leave out what the glass itself gained, where undoing the defect shows a gain. If the Ca held all the change, its formal valence would be the charge. An atom's spin or share is that in its Voronoi cell. Where a state lists contacts between the film's cations, two that have an N or O neighbour in common appear only if they share a filled orbital near the gap. A real bond can be missing from that list.", "charges_tried": ["+2", "+1", "0"], "site": "4 of 6", "place_angstrom": [5.8, 0.93, 9.11], "the_host_cells_atoms_by_number_of_bonds_in_r2scan": {"N": {"2": 1, "3": 42, "4": 1}, "O": {"2": 21, "3": 1}, "Si": {"4": 43, "5": 1}}, "structure_before_relaxing_made_from_the_r2scan_host": {"lattice_angstrom": [[10.914, -0.054, 0.13], [-0.053, 10.966, 0.241], [0.13, 0.241, 10.804]], "positions_angstrom": {"N1": [7.07, 7.89, 7.65], "N2": [8.35, 8.56, 3.06], "N3": [9.15, 5.31, 3.82], "N4": [4.66, 2.95, 1.29], "N5": [0.16, 7.31, 9.92], "N6": [0.18, 7.77, 3.77], "N7": [9.4, 1.36, 2.13], "N8": [4.72, 7.59, 9.45], "N9": [7.15, 4.11, 5.3], "N10": [1.96, 6.48, 0.44], "N11": [10.13, 6.5, 1.86], "N12": [2.48, 6.41, 8.42], "N13": [0.32, 10.53, 9.38], "N14": [7.04, 9.57, 5.29], "N15": [10.69, 0.41, 7.08], "N16": [4.58, 2.88, 9.33], "N17": [0.65, 8.8, 1.21], "N18": [1.11, 5.06, 3.79], "N19": [4.57, 0.67, 7.57], "N20": [6.7, 1.43, 5.86], "N21": [6.26, 9.37, 9.93], "N22": [10.74, 10.15, 3.73], "N23": [9.74, 8.45, 8.15], "N24": [2.72, 9.41, 2.91], "N25": [6.81, 4.29, 10.28], "N26": [9.08, 0.67, 4.9], "N27": [0.22, 2.04, 4.36], "N28": [8.83, 8.58, 10.92], "N29": [4.14, 2.86, 6.56], "N30": [2.09, 1.67, 8.58], "N31": [4.63, 4.91, 4.65], "N32": [6.81, 4.12, 2.55], "N33": [9.22, 5.74, 6.67], "N34": [9.28, 2.9, 6.58], "N35": [4.42, 7.42, 1.33], "N36": [1.86, 0.17, 0.3], "N37": [9.03, 4.03, 0.93], "N38": [4.16, 11.0, 5.42], "N39": [3.83, 0.69, 2.48], "N40": [4.1, 5.25, 10.42], "N41": [7.07, 0.14, 3.15], "N42": [5.15, 9.08, 3.41], "N43": [2.75, 3.19, 3.56], "N44": [4.99, 5.14, 7.8], "O45": [4.12, 9.87, 0.55], "O46": [9.26, 8.27, 5.68], "O47": [2.71, 5.19, 6.16], "O48": [7.08, 1.91, 0.96], "O49": [8.5, 10.62, 9.13], "O50": [2.2, 10.32, 7.25], "O51": [0.53, 4.55, 7.42], "O52": [0.39, 3.21, 2.02], "O53": [0.66, 7.03, 6.59], "O54": [3.16, 6.91, 3.8], "O55": [2.4, 3.08, 10.89], "O56": [7.64, 10.5, 0.95], "O57": [7.62, 6.35, 1.67], "O58": [9.33, 3.99, 8.99], "O59": [6.92, 3.19, 7.84], "O60": [5.27, 2.46, 3.88], "O61": [7.24, 6.82, 5.12], "O62": [8.61, 6.26, 9.69], "O63": [4.64, 9.01, 7.33], "O64": [10.91, 2.27, 10.65], "O65": [2.31, 8.95, 9.78], "O66": [3.49, 5.1, 2.18], "Si67": [10.14, 1.57, 5.9], "Si68": [4.92, 8.69, 10.79], "Si69": [10.18, 0.81, 3.57], "Si70": [3.12, 10.66, 1.51], "Si71": [9.83, 4.28, 7.47], "Si72": [10.1, 2.67, 1.21], "Si73": [4.06, 10.4, 3.85], "Si74": [8.49, 4.71, 10.17], "Si75": [4.24, 4.56, 6.29], "Si76": [7.34, 8.14, 6.09], "Si77": [5.95, 3.99, 4.05], "Si78": [0.45, 7.12, 0.78], "Si79": [3.76, 2.05, 8.1], "Si80": [3.02, 5.13, 3.75], "Si81": [7.46, 0.29, 4.84], "Si82": [9.49, 7.61, 9.65], "Si83": [1.08, 3.31, 3.5], "Si84": [1.27, 9.93, 10.63], "Si85": [4.96, 1.43, 6.0], "Si86": [6.85, 9.4, 3.58], "Si87": [3.91, 3.59, 10.72], "Si88": [3.82, 10.33, 7.02], "Si89": [7.53, 2.85, 6.39], "Si90": [4.01, 2.37, 2.79], "Si91": [1.83, 7.37, 9.63], "Si92": [4.12, 6.09, 8.93], "Si93": [8.19, 5.49, 5.26], "Si94": [9.91, 10.19, 8.44], "Si95": [7.82, 0.76, 1.75], "Si96": [9.74, 8.76, 4.12], "Si97": [0.96, 9.08, 2.88], "Si98": [5.79, 8.5, 8.45], "Si99": [8.3, 4.97, 2.28], "Si100": [8.69, 7.56, 1.66], "Si101": [5.88, 3.93, 8.82], "Si102": [3.5, 6.02, 0.91], "Si103": [1.57, 5.78, 7.13], "Si104": [6.31, 3.32, 1.07], "Si105": [1.55, 1.88, 10.25], "Si106": [3.93, 7.98, 2.88], "Si107": [10.0, 7.32, 6.88], "Si108": [7.79, 9.88, 10.4], "Si109": [1.26, 0.34, 7.84], "Si110": [10.73, 6.05, 3.49], "Ca111": [5.8, 0.93, 9.11]}}, "gap_in_hse06_ev": 4.78, "gap_in_r2scan_ev": 3.81, "levels": [{"charges": "+2/+1", "above_valence_edge_in_hse06_ev": 3.16, "below_conduction_edge_in_hse06_ev": 1.61, "above_valence_edge_in_r2scan_ev": 2.41, "notes_on_hse06": ["Here a carrier lies mainly on the film's atoms beyond the defect's first neighbours at charge +1, in a trap that the film has anyway or that the defect made."]}, {"charges": "+1/0", "above_valence_edge_in_hse06_ev": 3.29, "below_conduction_edge_in_hse06_ev": 1.48, "above_valence_edge_in_r2scan_ev": 2.68, "notes_on_hse06": ["Here a carrier lies mainly on the film's atoms beyond the defect's first neighbours at charge +1 and 0, in a trap that the film has anyway or that the defect made."]}], "states_in_hse06": [{"charge": "+2", "unpaired_electrons": 0, "lowest_of_the_charges_tried_at_fermi_levels": "below 3.16 eV", "formation_energy_in_r2scan_ev": -5.87, "correction_included_in_hse06_ev": 1.57, "bonds_of_the_added_Ca": "N at 2.46, N at 2.49, N at 2.53, O at 2.59, O at 2.67, O at 2.67, O at 2.84 Å", "unpaired_electrons_tried_in_either_method": [0], "starts": {"HSE06": 1, "r²SCAN": 7}, "largest_force_ev_per_angstrom": 0.008, "relaxed_positions_of_atoms_that_moved_over_0.15_angstrom": {"Ca111": [6.3, 1.01, 9.36]}}, {"charge": "+1", "unpaired_electrons": 1, "carriers": "some trapped elsewhere in the film", "lowest_of_the_charges_tried_at_fermi_levels": "above 3.16 eV and below 3.29 eV", "formation_energy_in_r2scan_ev": -3.46, "correction_included_in_hse06_ev": 0.71, "bonds_of_the_added_Ca": "O at 2.43, N at 2.44, N at 2.45, O at 2.49, N at 2.52, O at 2.63 Å", "atoms_with_most_spin": [{"atom": "Si73", "spin": 0.58, "from_the_added_atom_angstrom": 5.2, "bonds": "N at 1.70, N at 1.77, N at 1.83 Å"}, {"atom": "N24", "spin": 0.12, "from_the_added_atom_angstrom": 5.0, "bonds": "Si at 1.73, Si at 1.75, Si at 1.79 Å"}], "other_minima": [{"uncorrected_energy_over_this_in_hse06_ev": 0.19, "unpaired_electrons": 1}], "unpaired_electrons_tried_in_either_method": [1], "starts": {"HSE06": 3, "r²SCAN": 13}, "largest_force_ev_per_angstrom": 0.006, "relaxed_positions_of_atoms_that_moved_over_0.15_angstrom": {"N17": [0.41, 8.79, 1.11], "N19": [4.64, 0.74, 7.74], "N24": [2.58, 9.23, 2.58], "N38": [4.33, 11.13, 5.56], "N39": [3.71, 0.6, 2.61], "O45": [4.24, 10.01, 0.53], "Si73": [3.91, 10.34, 4.11], "Si85": [5.07, 1.5, 6.11], "Si97": [0.87, 9.03, 2.76], "Ca111": [5.85, 0.87, 9.94]}}, {"charge": "0", "unpaired_electrons": 0, "carriers": "some trapped elsewhere in the film", "lowest_of_the_charges_tried_at_fermi_levels": "above 3.29 eV", "formation_energy_in_r2scan_ev": -0.78, "correction_included_in_hse06_ev": 0.2, "bonds_of_the_added_Ca": "O at 2.36, N at 2.44, N at 2.46, O at 2.49, N at 2.50, O at 2.64 Å", "trapped_pairs": [{"what": "a pair of electrons", "mainly_on": [{"atom": "Si73", "share": 0.5, "from_the_added_atom_angstrom": 5.4, "bonds": "N at 1.72, N at 1.88, N at 2.03 Å"}]}], "other_minima": [{"uncorrected_energy_over_this_in_hse06_ev": 0.5, "unpaired_electrons": 2}], "unpaired_electrons_tried_in_either_method": [0, 2], "starts": {"HSE06": 2, "r²SCAN": 20}, "largest_force_ev_per_angstrom": 0.044, "relaxed_positions_of_atoms_that_moved_over_0.15_angstrom": {"N17": [0.31, 8.79, 1.09], "N19": [4.65, 0.75, 7.78], "N24": [2.53, 9.14, 2.39], "N38": [4.37, 11.17, 5.59], "N39": [3.64, 0.57, 2.66], "O45": [4.25, 10.02, 0.53], "O50": [2.28, 10.45, 7.33], "Si73": [3.68, 10.27, 4.3], "Si85": [5.11, 1.51, 6.15], "Si90": [3.98, 2.24, 2.86], "Si97": [0.86, 9.02, 2.73], "Ca111": [5.81, 0.87, 10.0]}}]}